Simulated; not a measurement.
{"formula": "InNb3(PO4)6", "space_group": "R3", "property": "large polarons", "method": {"name": "r²SCAN, by Fröhlich's model and Feynman's solution of it, from the band masses, the Born charges and the vibrations at Γ", "program": "dft", "known_error": "In our tests on six simple semiconductors and halides, the electrons' coupling lay within 20% of the value that follows from measurements in five (listed by Devreese, arXiv:cond-mat/0004497) and was half of it in CuCl (whose measured phonon we took from memory), and holes, edges of d or f bands and compounds of Pb, Bi or Po weren't tested."}, "notes": ["Spin–orbit coupling is left out. Where an edge is made of the levels of In, other than s levels, it can change that carrier's mass severalfold, and the other values change with the mass.", "Masses are in electron masses, at the polar phonons' energy from each band edge, and α is the Fröhlich coupling. The model leaves out short-range forces, which can trap a carrier whatever its α.", "Here k is in the reciprocal vectors of the cell that is given.", "The remaining notes are on the crystal's structure and ground state.", "In a wide-gap oxide of Ti, V, Nb, Ta, Mo or W, the gap in r²SCAN is typically 0 to 15% below the measured edge of absorption, by our tests."], "caution": "Some of these results are doubtful; see the notes after them.", "values": {"electron_frohlich_coupling": null, "electron_polaron_binding_meV": null, "electron_polaron_mass_m_e": null, "hole_frohlich_coupling": 10.3, "hole_polaron_binding_meV": null, "hole_polaron_mass_m_e": null, "mean_longitudinal_polar_phonon_meV": 87}, "structure": {"cell": {"a": 8.691, "c": 22.374}, "sites": [["In", "3a", 0, 0, 0.0006], ["Nb", "3a", 0, 0, 0.2186], ["Nb", "3a", 0, 0, 0.5009], ["Nb", "3a", 0, 0, 0.7171], ["P", "9b", 0.0019, 0.7181, 0.1087], ["P", "9b", 0.0557, 0.3835, 0.2763], ["O", "9b", 0.0058, 0.8136, 0.4545], ["O", "9b", 0.0174, 0.1902, 0.2689], ["O", "9b", 0.0531, 0.8432, 0.7647], ["O", "9b", 0.0616, 0.8389, 0.0558], ["O", "9b", 0.1588, 0.4811, 0.2199], ["O", "9b", 0.1594, 0.6874, 0.8322], ["O", "9b", 0.1704, 0.4431, 0.6143], ["O", "9b", 0.1803, 0.4631, 0.3307]], "relaxed_in": "r²SCAN", "starting_structure": "a guess, made by putting other elements into another crystal's structure, and relaxing or resizing it with learned potentials"}, "ground_state": {"method": "r²SCAN", "program": "dft", "energy_above_hull_meV_per_atom": 0, "magnetic_order": "none"}, "notes_on_the_results": {"notes": ["ε∞ is 3.25 and ε₀ is 10.8, and 1/ε∞ − 1/ε₀, as a mean over directions, is 0.215. The longitudinal polar modes that screen most lie between 51 and 155 meV. One mean stands for them only roughly.", "Electrons, at the zone-boundary point k = (0, 0, 1.5): the conductivity mass is 5.0, and α uses ⟨√m⟩² = 6.8. Summed over the polar modes, α is 7.27, and with a mean phonon of 87 meV the length √(ħ/2mω) is 2.5 Å. The polaron is bound by 743 meV, and its mass is 100. The polaron's binding and mass are unsure, since so strongly coupled a carrier may well trap itself and hop, which a large polaron's model doesn't describe. None of these numbers for the electrons counts as a value, since in r²SCAN another valley at a point near k = (0.06, 0.39, 0.76), or a flat stretch of the band, lies within 0.05 eV of their edge, and the model leaves that out.", "Holes, at a point near k = (0.07, 0.13, 0.33): the conductivity mass is 12, and α uses ⟨√m⟩² = 14. Summed over the polar modes, α is 10.33, and with a mean phonon of 87 meV the length √(ħ/2mω) is 1.8 Å. The polaron is bound by 1240 meV, and its mass is 2300. The polaron's binding and mass count as no value, since so strongly coupled a carrier may well trap itself and hop, which a large polaron's model doesn't describe."]}, "run_times": {"this_property": ["r²SCAN DFPT Γ-point phonons, permittivity and Born charges with their ground state (34 atoms, 25 k-points, further k-points of its own for the field's response): 70 s on 16 vCPUs (AMD EPYC).", "r²SCAN single point with band energies, 5 runs (34 atoms, 25 k-points): from 10 s (bands at 22 k-points) to 96 s (bands at 77 k-points) on 16 vCPUs, summing to 3.4 min.", "r²SCAN single point with band energies (34 atoms, 25 k-points, bands at 1 k-point): 36 s on 4 vCPUs (Intel Xeon).", "Together these used 76 vCPU-minutes."]}}